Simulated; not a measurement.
{"formula": "SrCuO2", "space_group": "Cmcm", "property": "core-level shift in X-ray photoemission", "of": {"line": "Sr 3d", "reference": "strontium, in space group 225"}, "method": {"name": "r²SCAN without spin–orbit coupling, with a core electron taken out of one atom in a supercell of 64 atoms, and the valence electrons relaxed (ΔSCF). Our own script subtracts the reference crystal's result", "program": "VASP 6.6.1, with our DFT code and pydefect 0.10.1 for a charged supercell's images", "known_error": "Our only tests on magnets were ten lines of Fe, Co, Ni, NiO, Co₃Sn₂S₂, CuBi₂O₄ and VN (to which r²SCAN gives moments), of which divalent Cu's lay 1.5 eV below the measured one, and the others from 0.7 below to 0.4 above, while in ionic oxides without moments most lines were about 1 eV too high."}, "notes": ["The hole leaves the supercell charged. The screening part includes a correction of +0.37 eV for its periodic images, with the electrons' permittivity of 3.6 to 10.5 that our DFT code gives in PBEsol+U.", "Counted from the valence band's top, as the known error's measurements of such crystals are too, a shift tells as much of that top as of the atom's charge. Counted from the Fermi level, as most spectra are, the line would lie higher by up to that top's real distance from the conduction band. The top is r²SCAN's, whose error differs between kinds of state, so a small shift between two crystals with unlike tops may be the functional's.", "A positive shift is a higher binding energy than the reference's. The initial-state part is from the level's depth in the ground state, and the screening part is positive where the hole is screened less well than in the reference. Satellites, vibrations and surfaces are left out.", "The level's depth is from the crystal's own cell, and the screening part from two runs of the supercell with the same settings, with the hole and without. There the hole's atom is a species of its own, and the others may have softer PAW files.", "The reference was calculated at its measured structure.", "The remaining notes are on the crystal's structure and ground state.", "r²SCAN can choose the wrong magnetic order, or give one to a crystal that really has none."], "caution": "The crystal's structure or ground state is in some doubt; see the notes after the results.", "structure": {"cell": {"a": 3.591, "b": 16.225, "c": 3.913}, "sites": [["Sr", "4c", 0, 0.168, 0.25], ["Cu", "4c", 0, 0.4385, 0.25], ["O", "4c", 0, 0.3211, 0.25], ["O", "4c", 0, 0.5554, 0.25]], "relaxed_in": "r²SCAN", "starting_structure": "a calculated one from the Materials Project"}, "values": {"binding_energy_from_the_valence_band_top_eV": 132.09, "binding_energy_shift_eV": -2.11, "initial_state_part_eV": -3.49, "screening_part_eV": 1.39, "counted_from": "the valence band's top", "reference_counted_from": "the Fermi level"}, "ground_state": {"method": "r²SCAN", "program": "our DFT code", "energy_above_hull_meV_per_atom": 0, "magnetic_order": "antiferromagnetic"}, "notes_on_the_results": {"notes": ["The spins were started in the crystal's antiferromagnetic order. The reference, strontium, is calculated with no moments allowed, so any shift includes what the moments themselves do.", "The remaining notes are on the crystal's structure and ground state.", "Without a U, the gap in r²SCAN of a compound with moments on an open d shell can be several times too narrow."]}, "run_times": {"this_property": ["Our DFT code, PBEsol+U DFPT permittivity and Born charges with their ground state (16 atoms, 168 k-points, 800-point k-mesh for the field's response in a reduced basis, spin-polarised): 15 min on 32 vCPUs (Intel Xeon).", "pydefect, image-charge correction: 2 s on 4 vCPUs (AMD EPYC).", "Its runs, timed or not, include those on its reference."]}}